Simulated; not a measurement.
{"material": "Ag₃Sb on β-Ga₂O₃(001)", "family": "contacts to zinc oxide and gallium oxide", "design": {"semiconductor": "beta-Ga2O3", "face": "(001)", "contact": "Ag3Sb"}, "name": "Ag₃Sb on β-Ga₂O₃(001)", "semiconductor": "beta-Ga2O3", "semiconductor_face": "(001)", "contact": "Ag3Sb", "contact_structure": "relaxed from COD 1510041", "contact_space_group": "Pmmn", "spin": "none, so any magnetic order is left out", "terminating_element": null, "segregated_element": null, "method": "Periodic cells of alternating semiconductor and contact, each with two interfaces and its own orientation of the contact, which takes the strain. The learned potential PET-MAD chose each cell's endings and arrangement. The DFT code then relaxed all but the semiconductor's middle in r²SCAN (PAW, 480 eV). A barrier joins r²SCAN's Fermi level to the bulk's HSE06 band edges through the electrostatic potential in that middle. It and the interface energy are means of the cell's two interfaces. The interface energy is against the bulk semiconductor and the strained contact, whose strain energy is the learned potential's, at the chemical potentials given, which are in the middle of any range that is left free, and against the pure element for any added atoms. That with no reservoir has each cell at the potentials that favour it least, of those that the two crystals allow. A relaxation has settled once its forces are under 0.12 eV/Å and the next step promises under 0.03 eV, or once they are under 0.35 eV/Å and two steps have gained under 0.03 eV.", "check_against_measurements": {"summary": "This method failed its comparison with measurements on such contacts. Against published electron barriers of 28 contacts on ZnO and β-Ga₂O₃, it was 0.57 eV off (root mean square), and 0.28 eV too low on average. The difference between two contacts was 0.75 eV off, which is worse than the 0.25 eV of predicting none, as it makes barriers vary with the metal far more than measured ones do. Compounds and interface energies are unchecked. That comparison came before the search was made to favour stoichiometric faces, and a rerun of most of its cases was still worse than predicting none. The calculated gaps of ZnO and β-Ga₂O₃ are only 2.50 and 4.19 eV, against a measured 3.35 (as quoted in Allen's thesis, University of Canterbury, 2008) and 4.88 (as quoted by Mock et al., Physical Review B 96, 245205, 2017), so hole barriers are probably too low. So these values are this method's, and aren't known to be a real contact's.", "properties": {}}, "notes": ["every interface is clean and at 0 K; the search lets the outer 3 to 4 Å of each crystal mix, which for a reactive metal can take up most or all of the contact, as that may be only 11 Å thick", "the search is short and can miss the lowest arrangement, and the barriers have no image lowering or band bending", "the k-mesh is shifted to leave out the zone's centre, so states at a band's very edge aren't sampled; a negative barrier means that the Fermi level lies in the band, and its size is rough", "in choosing the cells, any more or less O than a stoichiometric face has was priced at whichever end of the semiconductor's range of chemical potentials favours it least"], "caution": "Some of these results are doubtful; see the notes after them.", "electron_barrier_eV": 1.03, "hole_barrier_eV": 3.16, "hse06_band_gap_eV": 4.19, "interface_energy_J_per_m2": 1.43, "interface_energy_with_no_reservoir_J_per_m2": 1.43, "values_are": "means over the cells", "cells_without_a_result": 0, "barrier_standard_error_eV": 0.16, "barrier_standard_error_is": "from the 0.27 eV by which such a contact's cells usually scatter", "chemical_potentials_against_the_elements_eV": {"Ga": -2.62, "O": -1.73, "Ag": 0.04, "Sb": 0.04}, "cells": [{"contact_face": "(001)", "contact_strains_percent": [2.2, -6.7], "area_angstrom2": 55.9, "formula": "Ag26Ga48O72Sb12", "electron_barrier_eV": 0.9, "hole_barrier_eV": 3.28, "interface_energy_J_per_m2": 1.32, "rough_electron_barriers_at_the_semiconductors_upper_and_lower_faces_from_the_field_in_its_middle_eV": [1.23, 0.58], "k_mesh": [4, 4, 1], "largest_force_eV_per_angstrom": 0.112, "relaxation_settled": true, "thickest_mixed_layer_angstrom": 0.0, "contact_atoms": 38, "contact_atoms_over_3.6_angstrom_from_the_semiconductors": 32, "structure_from_the_learned_potential": {"lattice_angstrom": [[4.557, 6.128, 0.0], [-4.557, 6.128, 0.0], [-2.285, 2.412, 37.313]], "species": ["Ag", "Ag", "Ag", "Ag", "Ag", "Ag", "Sb", "Sb", "Sb", "Sb", "O", "O", "O", "Ga", "Ga", "Ga", "O", "O", "O", "Ga", "Ga", "Ga", "O", "O", "O", "O", "O", "O", "Ga", "Ga", "Ga", "O", "O", "O", "Ga", "Ga", "Ga", "O", "O", "O", "O", "O", "O", "Ga", "Ga", "Ga", "O", "O", "O", "Ga", "Ga", "Ga", "O", "O", "O", "O", "O", "O", "Ga", "Ga", "Ga", "O", "O", "O", "Ga", "Ga", "Ga", "O", "O", "O", "O", "O", "O", "Ga", "Ga", "Ga", "O", "O", "O", "Ga", "Ga", "Ga", "O", "O", "O", "O", "O", "O", "Ga", "Ga", "Ga", "O", "O", "O", "Ga", "Ga", "Ga", "O", "O", "O", "O", "O", "O", "Ga", "Ga", "Ga", "O", "O", "O", "Ga", "Ga", "Ga", "O", "O", "O", "O", "O", "O", "Ga", "Ga", "Ga", "O", "O", "O", "Ga", "Ga", "Ga", "O", "O", "O", "Sb", "Sb", "Ag", "Ag", "Sb", "Sb", "Ag", "Ag", "Ag", "Ag", "Ag", "Ag", "Ag", "Ag", "Ag", "Ag", "Ag", "Ag", "Sb", "Sb", "Sb", "Sb", "Ag", "Ag", "Ag", "Ag", "Ag", "Ag"], "cartesian_positions_angstrom": [[-0.003, 3.17, -14.962], [-0.006, 9.659, -14.829], [-0.004, 6.763, -14.84], [-0.003, 0.377, -14.451], [-2.117, 5.019, -13.989], [2.11, 5.016, -13.99], [2.215, 8.198, -13.729], [-2.226, 8.198, -13.73], [-0.006, 4.77, -12.027], [0.001, 11.405, -11.942], [-0.002, 6.322, -10.721], [3.184, 6.172, -10.703], [-3.185, 6.177, -10.703], [1.468, 3.368, -10.212], [-1.466, 3.366, -10.211], [0.002, 9.474, -10.137], [-1.562, 8.479, -10.048], [1.563, 8.477, -10.044], [0.002, 2.318, -9.806], [1.554, 6.567, -9.566], [-1.557, 6.568, -9.564], [-0.002, 0.474, -9.35], [-1.532, 4.692, -8.866], [1.528, 4.693, -8.866], [-0.001, 10.764, -8.747], [0.001, 6.764, -8.169], [-3.014, 6.749, -8.115], [3.012, 6.748, -8.114], [-0.002, 4.858, -7.441], [3.038, 4.825, -7.401], [-3.039, 4.825, -7.401], [-1.52, 9.043, -7.149], [1.518, 9.042, -7.148], [-0.001, 2.94, -7.115], [-0.001, 8.054, -6.808], [-3.039, 8.084, -6.785], [3.037, 8.084, -6.785], [-1.516, 5.202, -6.28], [-0.0, 11.355, -6.258], [1.514, 5.202, -6.28], [3.037, 7.605, -5.03], [-0.0, 7.607, -5.041], [-3.038, 7.605, -5.031], [-1.519, 4.751, -4.484], [0.0, 10.878, -4.484], [1.519, 4.751, -4.484], [-1.519, 9.885, -4.196], [0.0, 3.757, -4.196], [1.519, 9.885, -4.196], [-1.519, 7.976, -3.866], [0.0, 1.848, -3.866], [1.519, 7.976, -3.866], [-1.519, 6.085, -3.178], [0.0, 12.213, -3.178], [1.519, 6.085, -3.178], [3.038, 8.141, -2.462], [0.0, 8.141, -2.462], [-3.038, 8.141, -2.462], [3.038, 6.251, -1.775], [0.0, 6.251, -1.775], [-3.038, 6.251, -1.775], [3.038, 4.341, -1.445], [0.0, 4.341, -1.445], [-3.038, 4.341, -1.445], [-1.519, 3.348, -1.156], [0.0, 9.476, -1.156], [1.519, 3.348, -1.156], [-1.519, 6.604, -0.616], [0.0, 0.476, -0.616], [1.519, 6.604, -0.616], [-1.519, 2.88, 0.616], [0.0, 9.008, 0.616], [1.519, 2.88, 0.616], [-1.519, 6.136, 1.156], [0.0, 0.008, 1.156], [1.519, 6.136, 1.156], [3.038, 5.143, 1.445], [0.0, 5.143, 1.445], [-3.038, 5.143, 1.445], [-1.519, 9.361, 1.775], [0.0, 3.233, 1.775], [1.519, 9.361, 1.775], [-1.519, 7.471, 2.462], [0.0, 1.343, 2.462], [1.519, 7.471, 2.462], [-1.519, 3.399, 3.178], [0.0, 9.527, 3.178], [1.519, 3.399, 3.178], [3.038, 7.636, 3.866], [0.0, 7.636, 3.866], [-3.038, 7.636, 3.866], [3.038, 5.727, 4.196], [0.0, 5.727, 4.196], [-3.038, 5.727, 4.196], [-1.519, 4.734, 4.484], [0.0, 10.861, 4.484], [1.519, 4.734, 4.484], [-1.518, 8.0, 5.038], [0.0, 1.879, 5.028], [1.519, 8.0, 5.038], [-1.522, 4.265, 6.262], [0.0, 10.396, 6.27], [1.522, 4.265, 6.262], [0.002, 1.409, 6.791], [1.522, 7.537, 6.806], [-1.519, 7.538, 6.806], [-3.039, 6.541, 7.11], [3.042, 6.541, 7.109], [0.001, 6.556, 7.155], [0.0, 4.635, 7.398], [-3.036, 4.626, 7.406], [3.036, 4.626, 7.407], [0.001, 2.75, 8.096], [1.502, 8.861, 8.14], [-1.502, 8.862, 8.14], [-1.512, 4.801, 8.814], [1.511, 4.801, 8.814], [0.0, 10.92, 8.849], [-1.483, 2.932, 9.524], [-0.001, 9.016, 9.528], [1.483, 2.934, 9.526], [-3.034, 7.172, 9.824], [3.036, 7.171, 9.822], [0.0, 7.106, 10.032], [0.001, 0.047, 10.085], [-1.542, 6.117, 10.154], [1.543, 6.117, 10.157], [1.534, 9.323, 10.722], [-1.534, 9.327, 10.724], [-0.0, 3.179, 10.742], [-2.852, 4.75, 12.012], [2.85, 4.754, 12.018], [-0.003, 1.654, 12.575], [0.0, 4.493, 12.713], [-2.242, 7.51, 14.276], [2.231, 7.515, 14.265], [-2.277, 4.315, 14.606], [2.266, 4.32, 14.617], [-0.007, 5.948, 15.161], [-0.005, 12.144, 15.211], [-0.006, 2.809, 15.358], [-0.004, 8.949, 15.413], [-2.283, 6.052, 16.922], [2.269, 6.101, 16.912], [-2.302, 8.956, 17.103], [2.292, 8.991, 17.1], [-0.016, 7.485, 18.085], [-0.0, 1.364, 18.095], [0.021, 4.49, 17.871], [-0.037, 10.605, 17.86], [-2.288, 7.589, 19.968], [2.268, 7.603, 19.911], [-2.289, 4.515, 19.633], [2.271, 4.47, 19.766], [0.005, 6.004, 20.77], [-0.025, 12.138, 20.78], [0.105, 9.223, 20.969], [-0.126, 3.092, 20.967]]}, "structure_relaxed_in_r2scan": {"lattice_angstrom": [[4.557, 6.128, 0.0], [-4.557, 6.128, 0.0], [-2.281, 2.362, 37.612]], "species": ["Ag", "Ag", "Ag", "Ag", "Ag", "Ag", "Sb", "Sb", "Sb", "Sb", "O", "O", "O", "Ga", "Ga", "Ga", "O", "O", "O", "Ga", "Ga", "Ga", "O", "O", "O", "O", "O", "O", "Ga", "Ga", "Ga", "O", "O", "O", "Ga", "Ga", "Ga", "O", "O", "O", "O", "O", "O", "Ga", "Ga", "Ga", "O", "O", "O", "Ga", "Ga", "Ga", "O", "O", "O", "O", "O", "O", "Ga", "Ga", "Ga", "O", "O", "O", "Ga", "Ga", "Ga", "O", "O", "O", "O", "O", "O", "Ga", "Ga", "Ga", "O", "O", "O", "Ga", "Ga", "Ga", "O", "O", "O", "O", "O", "O", "Ga", "Ga", "Ga", "O", "O", "O", "Ga", "Ga", "Ga", "O", "O", "O", "O", "O", "O", "Ga", "Ga", "Ga", "O", "O", "O", "Ga", "Ga", "Ga", "O", "O", "O", "O", "O", "O", "Ga", "Ga", "Ga", "O", "O", "O", "Ga", "Ga", "Ga", "O", "O", "O", "Sb", "Sb", "Ag", "Ag", "Sb", "Sb", "Ag", "Ag", "Ag", "Ag", "Ag", "Ag", "Ag", "Ag", "Ag", "Ag", "Ag", "Ag", "Sb", "Sb", "Sb", "Sb", "Ag", "Ag", "Ag", "Ag", "Ag", "Ag"], "cartesian_positions_angstrom": [[-0.001, 3.224, -15.06], [-0.014, 9.741, -14.992], [-0.008, 6.813, -14.992], [-0.012, 0.405, -14.531], [-2.12, 5.049, -14.173], [2.105, 5.058, -14.176], [2.195, 8.225, -13.838], [-2.208, 8.241, -13.837], [-0.002, 4.743, -12.039], [0.005, 11.452, -11.934], [-0.001, 6.293, -10.707], [3.192, 6.194, -10.677], [-3.188, 6.195, -10.674], [1.469, 3.372, -10.218], [-1.469, 3.373, -10.216], [0.0, 9.482, -10.161], [-1.558, 8.478, -9.987], [1.558, 8.478, -9.988], [0.0, 2.334, -9.754], [1.556, 6.571, -9.568], [-1.555, 6.572, -9.566], [0.0, 0.497, -9.325], [-1.536, 4.696, -8.835], [1.536, 4.697, -8.837], [0.0, 10.764, -8.73], [-0.0, 6.764, -8.155], [-3.016, 6.752, -8.088], [3.016, 6.751, -8.09], [0.0, 4.867, -7.451], [3.038, 4.831, -7.41], [-3.038, 4.832, -7.409], [-1.518, 9.054, -7.104], [1.518, 9.054, -7.104], [-0.0, 2.954, -7.074], [0.0, 8.059, -6.812], [-3.039, 8.093, -6.783], [3.039, 8.092, -6.784], [-1.514, 5.204, -6.265], [-0.0, 11.357, -6.245], [1.514, 5.204, -6.266], [3.038, 7.617, -5.018], [0.0, 7.619, -5.03], [-3.038, 7.618, -5.018], [-1.519, 4.751, -4.484], [0.0, 10.878, -4.484], [1.519, 4.751, -4.484], [-1.519, 9.885, -4.196], [0.0, 3.757, -4.196], [1.519, 9.885, -4.196], [-1.519, 7.976, -3.866], [0.0, 1.848, -3.866], [1.519, 7.976, -3.866], [-1.519, 6.085, -3.178], [0.0, 12.213, -3.178], [1.519, 6.085, -3.178], [3.038, 8.141, -2.462], [0.0, 8.141, -2.462], [-3.038, 8.141, -2.462], [3.038, 6.251, -1.775], [0.0, 6.251, -1.775], [-3.038, 6.251, -1.775], [3.038, 4.341, -1.445], [0.0, 4.341, -1.445], [-3.038, 4.341, -1.445], [-1.519, 3.348, -1.156], [0.0, 9.476, -1.156], [1.519, 3.348, -1.156], [-1.519, 6.604, -0.616], [0.0, 0.476, -0.616], [1.519, 6.604, -0.616], [-1.519, 2.88, 0.616], [0.0, 9.008, 0.616], [1.519, 2.88, 0.616], [-1.519, 6.136, 1.156], [0.0, 0.008, 1.156], [1.519, 6.136, 1.156], [3.038, 5.143, 1.445], [0.0, 5.143, 1.445], [-3.038, 5.143, 1.445], [-1.519, 9.361, 1.775], [0.0, 3.233, 1.775], [1.519, 9.361, 1.775], [-1.519, 7.471, 2.462], [0.0, 1.343, 2.462], [1.519, 7.471, 2.462], [-1.519, 3.399, 3.178], [0.0, 9.527, 3.178], [1.519, 3.399, 3.178], [3.038, 7.636, 3.866], [0.0, 7.636, 3.866], [-3.038, 7.636, 3.866], [3.038, 5.727, 4.196], [0.0, 5.727, 4.196], [-3.038, 5.727, 4.196], [-1.519, 4.734, 4.484], [0.0, 10.861, 4.484], [1.519, 4.734, 4.484], [-1.518, 7.993, 5.021], [0.0, 1.87, 5.011], [1.518, 7.993, 5.021], [-1.524, 4.27, 6.247], [0.001, 10.403, 6.256], [1.525, 4.271, 6.248], [0.0, 1.417, 6.792], [1.522, 7.551, 6.807], [-1.521, 7.551, 6.807], [-3.038, 6.546, 7.062], [3.039, 6.547, 7.064], [0.0, 6.562, 7.112], [0.0, 4.643, 7.397], [-3.037, 4.637, 7.416], [3.039, 4.638, 7.416], [0.0, 2.767, 8.068], [1.499, 8.877, 8.121], [-1.496, 8.878, 8.12], [-1.509, 4.828, 8.778], [1.511, 4.828, 8.779], [0.001, 10.952, 8.82], [-1.476, 2.95, 9.523], [-0.0, 9.043, 9.526], [1.475, 2.951, 9.522], [-3.033, 7.192, 9.769], [3.041, 7.189, 9.777], [0.004, 7.134, 10.014], [0.005, 0.062, 10.117], [-1.543, 6.142, 10.141], [1.55, 6.139, 10.144], [1.538, 9.376, 10.69], [-1.54, 9.372, 10.691], [-0.001, 3.203, 10.71], [-2.81, 4.789, 12.01], [2.788, 4.772, 12.025], [0.002, 1.599, 12.628], [-0.002, 4.41, 12.792], [-2.272, 7.38, 14.403], [2.258, 7.39, 14.391], [-2.302, 4.232, 14.626], [2.285, 4.243, 14.651], [-0.01, 5.805, 15.254], [-0.005, 12.022, 15.403], [-0.008, 2.788, 15.383], [-0.008, 8.87, 15.431], [-2.264, 5.872, 17.008], [2.249, 5.937, 16.994], [-2.314, 8.88, 17.123], [2.296, 8.912, 17.12], [-0.024, 7.396, 18.088], [0.005, 1.253, 18.084], [0.028, 4.404, 18.11], [-0.043, 10.472, 18.056], [-2.314, 7.543, 20.162], [2.295, 7.578, 20.038], [-2.304, 4.473, 19.836], [2.278, 4.441, 20.001], [-0.005, 5.998, 20.909], [-0.016, 12.081, 20.938], [0.116, 9.17, 21.143], [-0.146, 3.079, 21.177]]}}, {"contact_face": "(011)", "contact_strains_percent": [0.6, -5.4], "area_angstrom2": 74.5, "formula": "Ag40Ga64O96Sb17", "electron_barrier_eV": 0.84, "hole_barrier_eV": 3.34, "interface_energy_J_per_m2": 1.5, "rough_electron_barriers_at_the_semiconductors_upper_and_lower_faces_from_the_field_in_its_middle_eV": [1.01, 0.68], "k_mesh": [4, 4, 1], "largest_force_eV_per_angstrom": 0.075, "relaxation_settled": true, "thickest_mixed_layer_angstrom": 0.0, "contact_atoms": 57, "contact_atoms_over_3.6_angstrom_from_the_semiconductors": 41, "structure_from_the_learned_potential": {"lattice_angstrom": [[4.557, 6.128, 0.0], [-7.596, 6.128, 0.0], [0.25, 0.6, 38.473]], "species": ["Ag", "Ag", "Ag", "Ag", "Ag", "Ag", "Ag", "Ag", "Ag", "Ag", "Ag", "Sb", "Sb", "Ag", "Sb", "Sb", "Sb", "O", "O", "O", "O", "Ga", "Ga", "Ga", "Ga", "O", "O", "O", "O", "Ga", "Ga", "Ga", "Ga", "O", "O", "O", "O", "O", "O", "O", "O", "Ga", "Ga", "Ga", "Ga", "O", "O", "O", "O", "Ga", "Ga", "Ga", "Ga", "O", "O", "O", "O", "O", "O", "O", "O", "Ga", "Ga", "Ga", "Ga", "O", "O", "O", "O", "Ga", "Ga", "Ga", "Ga", "O", "O", "O", "O", "O", "O", "O", "O", "Ga", "Ga", "Ga", "Ga", "O", "O", "O", "O", "Ga", "Ga", "Ga", "Ga", "O", "O", "O", "O", "O", "O", "O", "O", "Ga", "Ga", "Ga", "Ga", "O", "O", "O", "O", "Ga", "Ga", "Ga", "Ga", "O", "O", "O", "O", "O", "O", "O", "O", "Ga", "Ga", "Ga", "Ga", "O", "O", "O", "O", "Ga", "Ga", "Ga", "Ga", "O", "O", "O", "O", "O", "O", "O", "O", "Ga", "Ga", "Ga", "Ga", "O", "O", "O", "O", "Ga", "Ga", "Ga", "Ga", "O", "O", "O", "O", "O", "O", "O", "O", "Ga", "Ga", "Ga", "Ga", "O", "O", "O", "O", "Ga", "Ga", "Ga", "Ga", "O", "O", "O", "O", "Sb", "Ag", "Sb", "Ag", "Sb", "Ag", "Sb", "Ag", "Ag", "Ag", "Ag", "Ag", "Ag", "Ag", "Ag", "Ag", "Ag", "Ag", "Sb", "Sb", "Sb", "Sb", "Ag", "Ag", "Ag", "Ag", "Ag", "Ag", "Ag", "Ag", "Ag", "Ag", "Ag", "Ag", "Sb", "Sb", "Sb", "Sb", "Ag", "Ag"], "cartesian_positions_angstrom": [[-3.435, 6.38, -15.941], [0.137, 3.225, -15.527], [-6.456, 6.649, -15.59], [-2.731, 3.396, -15.386], [1.914, 5.43, -15.022], [-1.717, 8.539, -15.083], [-4.607, 8.702, -14.801], [-0.96, 5.734, -14.595], [-4.945, 4.781, -14.171], [-1.265, 3.445, -12.904], [-2.965, 7.226, -13.026], [-2.865, 10.209, -12.89], [1.439, 3.654, -12.82], [-6.003, 6.981, -12.771], [3.075, 6.762, -12.675], [0.125, 7.28, -12.555], [-3.458, 4.62, -11.948], [-0.009, 6.275, -10.75], [-3.067, 6.292, -10.738], [3.033, 6.231, -10.713], [-6.05, 6.238, -10.663], [-3.001, 9.559, -10.251], [-1.536, 3.348, -10.204], [1.527, 3.353, -10.152], [0.025, 9.446, -9.973], [-0.006, 2.361, -9.918], [-1.517, 8.483, -9.944], [-4.515, 8.535, -9.945], [1.55, 8.417, -9.78], [0.052, 0.433, -9.533], [-1.533, 6.569, -9.525], [-4.592, 6.624, -9.513], [1.517, 6.544, -9.486], [-1.528, 4.689, -8.883], [1.504, 4.685, -8.868], [-3.033, 10.81, -8.858], [-4.553, 4.703, -8.752], [-3.038, 6.763, -8.146], [-0.017, 6.734, -8.126], [3.056, 6.719, -8.126], [-6.073, 6.768, -8.092], [3.054, 4.847, -7.416], [-0.015, 4.841, -7.415], [-1.511, 10.994, -7.394], [-3.049, 4.859, -7.396], [-0.013, 2.937, -7.142], [-1.508, 9.064, -7.141], [-4.56, 9.069, -7.144], [-3.043, 2.936, -7.099], [-1.524, 1.934, -6.809], [-3.036, 8.088, -6.811], [-0.002, 8.064, -6.788], [-6.081, 8.096, -6.784], [-3.033, 11.333, -6.269], [-4.555, 5.242, -6.248], [1.516, 5.194, -6.283], [-1.525, 5.216, -6.276], [-0.001, 7.592, -5.032], [-1.518, 1.474, -5.04], [-3.038, 7.616, -5.045], [-6.079, 7.615, -5.03], [-3.038, 10.878, -4.484], [-4.557, 4.751, -4.484], [1.519, 4.751, -4.484], [-1.519, 4.751, -4.484], [0.0, 3.757, -4.196], [-4.557, 9.885, -4.196], [-3.038, 3.757, -4.196], [-1.519, 9.885, -4.196], [0.0, 1.848, -3.866], [-4.557, 7.976, -3.866], [1.519, 7.976, -3.866], [-1.519, 7.976, -3.866], [-3.038, 12.213, -3.178], [-4.557, 6.085, -3.178], [1.519, 6.085, -3.178], [-1.519, 6.085, -3.178], [0.0, 8.141, -2.462], [-1.519, 2.013, -2.462], [-3.038, 8.141, -2.462], [-6.076, 8.141, -2.462], [0.0, 6.251, -1.775], [3.038, 6.251, -1.775], [-3.038, 6.251, -1.775], [-6.076, 6.251, -1.775], [0.0, 4.341, -1.445], [3.038, 4.341, -1.445], [-3.038, 4.341, -1.445], [-1.519, 10.469, -1.445], [0.0, 9.476, -1.156], [-1.519, 3.348, -1.156], [-3.038, 9.476, -1.156], [1.519, 3.348, -1.156], [0.0, 0.476, -0.616], [-4.557, 6.604, -0.616], [1.519, 6.604, -0.616], [-1.519, 6.604, -0.616], [0.0, 9.008, 0.616], [-1.519, 2.88, 0.616], [-3.038, 9.008, 0.616], [1.519, 2.88, 0.616], [0.0, 0.008, 1.156], [-4.557, 6.136, 1.156], [1.519, 6.136, 1.156], [-1.519, 6.136, 1.156], [0.0, 5.143, 1.445], [3.038, 5.143, 1.445], [-3.038, 5.143, 1.445], [-6.076, 5.143, 1.445], [0.0, 3.233, 1.775], [-4.557, 9.361, 1.775], [-3.038, 3.233, 1.775], [-1.519, 9.361, 1.775], [0.0, 1.343, 2.462], [-4.557, 7.471, 2.462], [1.519, 7.471, 2.462], [-1.519, 7.471, 2.462], [0.0, 9.527, 3.178], [-1.519, 3.399, 3.178], [-3.038, 9.527, 3.178], [1.519, 3.399, 3.178], [0.0, 7.636, 3.866], [-1.519, 1.509, 3.866], [-3.038, 7.636, 3.866], [-6.076, 7.636, 3.866], [0.0, 5.727, 4.196], [3.038, 5.727, 4.196], [-3.038, 5.727, 4.196], [-6.076, 5.727, 4.196], [-4.557, 4.734, 4.484], [-1.519, 4.734, 4.484], [-3.038, 10.861, 4.484], [1.519, 4.734, 4.484], [-0.0, 1.875, 5.035], [-4.556, 7.993, 5.042], [1.517, 8.02, 5.022], [-1.517, 8.012, 5.024], [-4.562, 4.302, 6.276], [-1.517, 4.277, 6.27], [-3.039, 10.401, 6.27], [1.523, 4.244, 6.254], [-1.506, 7.553, 6.788], [1.518, 7.557, 6.786], [-0.008, 1.391, 6.797], [-4.553, 7.516, 6.807], [3.021, 6.54, 7.094], [0.008, 6.551, 7.108], [-3.017, 6.557, 7.133], [-6.082, 6.548, 7.152], [0.011, 4.633, 7.388], [3.035, 4.622, 7.402], [-3.043, 4.648, 7.415], [-1.522, 10.764, 7.432], [-3.038, 2.766, 8.089], [-1.509, 8.879, 8.097], [0.004, 2.728, 8.119], [-4.561, 8.836, 8.142], [1.507, 4.765, 8.792], [-3.083, 10.927, 8.834], [-1.487, 4.81, 8.838], [-4.525, 4.843, 8.877], [-1.537, 2.908, 9.473], [1.509, 2.838, 9.483], [-3.022, 9.046, 9.529], [-0.002, 9.097, 9.565], [3.074, 7.154, 9.809], [0.046, 7.132, 9.86], [-3.046, 7.14, 9.941], [-6.092, 7.07, 9.979], [1.565, 6.129, 10.048], [-1.498, 6.186, 10.082], [-3.064, 12.207, 10.197], [-4.546, 6.1, 10.286], [-1.536, 9.45, 10.612], [-3.01, 3.172, 10.681], [-4.601, 9.29, 10.72], [0.011, 3.204, 10.723], [2.678, 4.694, 12.004], [-2.23, 4.654, 12.098], [-0.245, 2.639, 12.697], [-1.683, 9.451, 12.755], [-0.748, 6.746, 12.907], [1.65, 8.056, 12.758], [-4.597, 5.725, 13.049], [-7.338, 5.996, 12.978], [0.982, 4.607, 14.328], [-2.884, 7.614, 14.529], [-5.697, 7.948, 14.484], [-1.885, 4.807, 14.862], [2.748, 6.876, 15.063], [-3.871, 10.224, 15.133], [-0.966, 9.923, 15.304], [-0.146, 7.028, 15.669], [-4.066, 5.909, 16.542], [-0.234, 2.83, 16.39], [-3.066, 3.055, 16.769], [-6.946, 6.177, 16.692], [-2.336, 8.184, 17.355], [1.503, 5.102, 17.218], [-1.402, 5.334, 17.713], [-5.171, 8.476, 17.363], [-0.713, 10.357, 18.519], [3.087, 7.276, 18.596], [0.2, 7.44, 18.895], [-3.613, 10.608, 18.8], [-3.565, 6.482, 19.391], [0.23, 3.407, 19.297], [-2.672, 3.571, 19.665], [-6.44, 6.755, 19.563], [-1.972, 8.635, 20.487], [1.781, 5.519, 20.611], [-1.045, 5.732, 20.968], [-4.856, 8.92, 20.828], [-4.857, 4.754, 21.446], [-1.099, 1.692, 21.626], [0.611, 8.008, 21.793], [-3.144, 11.174, 21.694]]}, "structure_relaxed_in_r2scan": {"lattice_angstrom": [[4.557, 6.128, 0.0], [-7.596, 6.128, 0.0], [0.107, 0.532, 38.538]], "species": ["Ag", "Ag", "Ag", "Ag", "Ag", "Ag", "Ag", "Ag", "Ag", "Ag", "Ag", "Sb", "Sb", "Ag", "Sb", "Sb", "Sb", "O", "O", "O", "O", "Ga", "Ga", "Ga", "Ga", "O", "O", "O", "O", "Ga", "Ga", "Ga", "Ga", "O", "O", "O", "O", "O", "O", "O", "O", "Ga", "Ga", "Ga", "Ga", "O", "O", "O", "O", "Ga", "Ga", "Ga", "Ga", "O", "O", "O", "O", "O", "O", "O", "O", "Ga", "Ga", "Ga", "Ga", "O", "O", "O", "O", "Ga", "Ga", "Ga", "Ga", "O", "O", "O", "O", "O", "O", "O", "O", "Ga", "Ga", "Ga", "Ga", "O", "O", "O", "O", "Ga", "Ga", "Ga", "Ga", "O", "O", "O", "O", "O", "O", "O", "O", "Ga", "Ga", "Ga", "Ga", "O", "O", "O", "O", "Ga", "Ga", "Ga", "Ga", "O", "O", "O", "O", "O", "O", "O", "O", "Ga", "Ga", "Ga", "Ga", "O", "O", "O", "O", "Ga", "Ga", "Ga", "Ga", "O", "O", "O", "O", "O", "O", "O", "O", "Ga", "Ga", "Ga", "Ga", "O", "O", "O", "O", "Ga", "Ga", "Ga", "Ga", "O", "O", "O", "O", "O", "O", "O", "O", "Ga", "Ga", "Ga", "Ga", "O", "O", "O", "O", "Ga", "Ga", "Ga", "Ga", "O", "O", "O", "O", "Sb", "Ag", "Sb", "Ag", "Sb", "Ag", "Sb", "Ag", "Ag", "Ag", "Ag", "Ag", "Ag", "Ag", "Ag", "Ag", "Ag", "Ag", "Sb", "Sb", "Sb", "Sb", "Ag", "Ag", "Ag", "Ag", "Ag", "Ag", "Ag", "Ag", "Ag", "Ag", "Ag", "Ag", "Sb", "Sb", "Sb", "Sb", "Ag", "Ag"], "cartesian_positions_angstrom": [[-3.404, 6.352, -16.023], [0.161, 3.256, -15.561], [-6.409, 6.64, -15.614], [-2.686, 3.327, -15.326], [1.98, 5.422, -14.965], [-1.736, 8.512, -15.204], [-4.611, 8.672, -14.849], [-0.94, 5.731, -14.678], [-4.939, 4.687, -14.286], [-1.395, 3.572, -12.837], [-2.938, 7.21, -13.12], [-2.911, 10.269, -12.977], [1.303, 3.458, -12.86], [-5.877, 6.84, -12.786], [3.108, 6.864, -12.644], [0.132, 7.259, -12.575], [-3.602, 4.711, -11.95], [0.002, 6.285, -10.738], [-3.081, 6.313, -10.696], [3.036, 6.27, -10.71], [-6.049, 6.286, -10.615], [-3.002, 9.572, -10.296], [-1.551, 3.361, -10.208], [1.517, 3.352, -10.186], [0.01, 9.476, -9.988], [-0.019, 2.383, -9.845], [-1.526, 8.494, -9.914], [-4.513, 8.563, -9.908], [1.529, 8.439, -9.756], [0.047, 0.457, -9.515], [-1.532, 6.58, -9.526], [-4.59, 6.66, -9.48], [1.513, 6.56, -9.488], [-1.529, 4.699, -8.86], [1.507, 4.69, -8.868], [-3.033, 10.82, -8.859], [-4.556, 4.708, -8.721], [-3.037, 6.774, -8.122], [-0.017, 6.743, -8.115], [3.048, 6.73, -8.116], [-6.074, 6.78, -8.062], [3.052, 4.851, -7.439], [-0.013, 4.852, -7.428], [-1.511, 11.006, -7.4], [-3.048, 4.875, -7.398], [-0.014, 2.955, -7.098], [-1.507, 9.08, -7.109], [-4.559, 9.084, -7.111], [-3.041, 2.951, -7.073], [-1.524, 1.946, -6.809], [-3.034, 8.104, -6.807], [0.001, 8.078, -6.792], [-6.082, 8.116, -6.776], [-3.038, 11.329, -6.265], [-4.554, 5.246, -6.233], [1.518, 5.193, -6.278], [-1.522, 5.217, -6.265], [-0.001, 7.61, -5.024], [-1.518, 1.488, -5.031], [-3.037, 7.635, -5.034], [-6.079, 7.63, -5.017], [-3.038, 10.878, -4.484], [-4.557, 4.751, -4.484], [1.519, 4.751, -4.484], [-1.519, 4.751, -4.484], [0.0, 3.757, -4.196], [-4.557, 9.885, -4.196], [-3.038, 3.757, -4.196], [-1.519, 9.885, -4.196], [0.0, 1.848, -3.866], [-4.557, 7.976, -3.866], [1.519, 7.976, -3.866], [-1.519, 7.976, -3.866], [-3.038, 12.213, -3.178], [-4.557, 6.085, -3.178], [1.519, 6.085, -3.178], [-1.519, 6.085, -3.178], [0.0, 8.141, -2.462], [-1.519, 2.013, -2.462], [-3.038, 8.141, -2.462], [-6.076, 8.141, -2.462], [0.0, 6.251, -1.775], [3.038, 6.251, -1.775], [-3.038, 6.251, -1.775], [-6.076, 6.251, -1.775], [0.0, 4.341, -1.445], [3.038, 4.341, -1.445], [-3.038, 4.341, -1.445], [-1.519, 10.469, -1.445], [0.0, 9.476, -1.156], [-1.519, 3.348, -1.156], [-3.038, 9.476, -1.156], [1.519, 3.348, -1.156], [0.0, 0.476, -0.616], [-4.557, 6.604, -0.616], [1.519, 6.604, -0.616], [-1.519, 6.604, -0.616], [0.0, 9.008, 0.616], [-1.519, 2.88, 0.616], [-3.038, 9.008, 0.616], [1.519, 2.88, 0.616], [0.0, 0.008, 1.156], [-4.557, 6.136, 1.156], [1.519, 6.136, 1.156], [-1.519, 6.136, 1.156], [0.0, 5.143, 1.445], [3.038, 5.143, 1.445], [-3.038, 5.143, 1.445], [-6.076, 5.143, 1.445], [0.0, 3.233, 1.775], [-4.557, 9.361, 1.775], [-3.038, 3.233, 1.775], [-1.519, 9.361, 1.775], [0.0, 1.343, 2.462], [-4.557, 7.471, 2.462], [1.519, 7.471, 2.462], [-1.519, 7.471, 2.462], [0.0, 9.527, 3.178], [-1.519, 3.399, 3.178], [-3.038, 9.527, 3.178], [1.519, 3.399, 3.178], [0.0, 7.636, 3.866], [-1.519, 1.509, 3.866], [-3.038, 7.636, 3.866], [-6.076, 7.636, 3.866], [0.0, 5.727, 4.196], [3.038, 5.727, 4.196], [-3.038, 5.727, 4.196], [-6.076, 5.727, 4.196], [-4.557, 4.734, 4.484], [-1.519, 4.734, 4.484], [-3.038, 10.861, 4.484], [1.519, 4.734, 4.484], [0.0, 1.859, 5.026], [-4.557, 7.977, 5.034], [1.518, 8.004, 5.015], [-1.517, 7.997, 5.018], [-4.56, 4.306, 6.27], [-1.514, 4.279, 6.26], [-3.035, 10.396, 6.259], [1.525, 4.245, 6.246], [-1.505, 7.548, 6.793], [1.52, 7.551, 6.79], [-0.009, 1.384, 6.797], [-4.553, 7.509, 6.81], [3.023, 6.528, 7.066], [0.01, 6.544, 7.086], [-3.017, 6.55, 7.108], [-6.083, 6.539, 7.127], [0.014, 4.63, 7.395], [3.038, 4.61, 7.407], [-3.04, 4.646, 7.425], [-1.518, 10.757, 7.44], [-3.033, 2.768, 8.073], [-1.507, 8.874, 8.095], [0.014, 2.725, 8.108], [-4.561, 8.831, 8.134], [1.51, 4.768, 8.78], [-3.072, 10.924, 8.806], [-1.477, 4.82, 8.814], [-4.524, 4.849, 8.866], [-1.532, 2.918, 9.466], [1.512, 2.831, 9.482], [-3.004, 9.035, 9.534], [0.007, 9.107, 9.58], [3.066, 7.162, 9.762], [0.052, 7.143, 9.851], [-3.04, 7.132, 9.924], [-6.084, 7.063, 9.968], [1.567, 6.132, 10.058], [-1.484, 6.179, 10.102], [-3.073, 12.214, 10.172], [-4.539, 6.092, 10.318], [-1.528, 9.457, 10.622], [-2.993, 3.204, 10.661], [-4.588, 9.292, 10.701], [0.013, 3.191, 10.704], [2.753, 4.71, 11.977], [-2.225, 4.729, 12.09], [-0.264, 2.734, 12.716], [-1.664, 9.489, 12.791], [-0.711, 6.812, 12.993], [1.674, 8.068, 12.712], [-4.582, 5.689, 13.148], [-7.311, 6.112, 12.929], [1.001, 4.703, 14.389], [-2.874, 7.641, 14.574], [-5.673, 8.037, 14.376], [-1.907, 4.795, 14.885], [2.782, 6.904, 15.021], [-3.823, 10.276, 14.904], [-0.994, 9.926, 15.377], [-0.22, 6.968, 15.793], [-4.048, 5.886, 16.603], [-0.22, 2.807, 16.377], [-3.055, 2.979, 16.737], [-6.949, 6.181, 16.733], [-2.371, 8.171, 17.45], [1.512, 5.107, 17.26], [-1.425, 5.214, 17.764], [-5.146, 8.513, 17.157], [-0.738, 10.335, 18.522], [3.1, 7.232, 18.681], [0.191, 7.336, 18.929], [-3.666, 10.556, 18.845], [-3.598, 6.404, 19.407], [0.26, 3.331, 19.262], [-2.724, 3.468, 19.702], [-6.462, 6.672, 19.624], [-2.013, 8.543, 20.469], [1.743, 5.458, 20.73], [-1.081, 5.634, 20.955], [-4.91, 8.854, 20.86], [-4.886, 4.63, 21.446], [-1.17, 1.62, 21.667], [0.541, 7.919, 21.869], [-3.196, 11.102, 21.739]]}}, {"contact_face": "(011)", "contact_strains_percent": [0.6, -5.4], "area_angstrom2": 74.5, "formula": "Ag40Ga64O96Sb16", "electron_barrier_eV": 1.33, "hole_barrier_eV": 2.86, "interface_energy_J_per_m2": 1.48, "k_mesh": [4, 4, 1], "largest_force_eV_per_angstrom": 0.091, "relaxation_settled": true, "thickest_mixed_layer_angstrom": 0.0, "contact_atoms": 56, "contact_atoms_over_3.6_angstrom_from_the_semiconductors": 40, "structure_from_the_learned_potential": {"lattice_angstrom": [[4.557, 6.128, 0.0], [-7.596, 6.128, 0.0], [2.408, -2.428, 38.009]], "species": ["Ag", "Ag", "Ag", "Ag", "Ag", "Ag", "Ag", "Ag", "Ag", "Ag", "Sb", "Sb", "Sb", "Ag", "Ag", "Sb", "O", "O", "O", "O", "Ga", "Ga", "Ga", "Ga", "O", "O", "O", "O", "Ga", "Ga", "Ga", "Ga", "O", "O", "O", "O", "O", "O", "O", "O", "Ga", "Ga", "Ga", "Ga", "O", "O", "O", "O", "Ga", "Ga", "Ga", "Ga", "O", "O", "O", "O", "O", "O", "O", "O", "Ga", "Ga", "Ga", "Ga", "O", "O", "O", "O", "Ga", "Ga", "Ga", "Ga", "O", "O", "O", "O", "O", "O", "O", "O", "Ga", "Ga", "Ga", "Ga", "O", "O", "O", "O", "Ga", "Ga", "Ga", "Ga", "O", "O", "O", "O", "O", "O", "O", "O", "Ga", "Ga", "Ga", "Ga", "O", "O", "O", "O", "Ga", "Ga", "Ga", "Ga", "O", "O", "O", "O", "O", "O", "O", "O", "Ga", "Ga", "Ga", "Ga", "O", "O", "O", "O", "Ga", "Ga", "Ga", "Ga", "O", "O", "O", "O", "O", "O", "O", "O", "Ga", "Ga", "Ga", "Ga", "O", "O", "O", "O", "Ga", "Ga", "Ga", "Ga", "O", "O", "O", "O", "O", "O", "O", "O", "Ga", "Ga", "Ga", "Ga", "O", "O", "O", "O", "Ga", "Ga", "Ga", "Ga", "O", "O", "O", "O", "Sb", "Ag", "Ag", "Sb", "Sb", "Sb", "Ag", "Ag", "Ag", "Ag", "Ag", "Ag", "Ag", "Ag", "Ag", "Ag", "Ag", "Ag", "Sb", "Sb", "Sb", "Sb", "Ag", "Ag", "Ag", "Ag", "Ag", "Ag", "Ag", "Ag", "Ag", "Ag", "Ag", "Ag", "Sb", "Sb", "Sb", "Sb", "Ag", "Ag"], "cartesian_positions_angstrom": [[-0.03, 1.47, -15.478], [-3.844, 4.531, -15.469], [-0.891, 4.242, -15.252], [-4.689, 7.422, -15.057], [-1.297, 8.459, -14.408], [2.681, 5.472, -14.567], [1.56, 8.177, -14.299], [-2.039, 11.275, -14.39], [1.106, 3.74, -12.831], [-2.985, 6.734, -12.822], [-0.1, 6.265, -12.739], [-4.469, 4.235, -12.696], [-3.728, 9.521, -12.825], [-1.693, 3.937, -12.613], [-5.804, 7.155, -12.557], [-0.997, 1.143, -12.495], [3.08, 6.334, -10.756], [0.001, 6.348, -10.715], [-3.029, 6.197, -10.626], [-6.078, 6.149, -10.611], [1.496, 3.352, -10.201], [-0.027, 9.529, -10.132], [-3.099, 9.503, -10.182], [-1.521, 3.377, -10.118], [-1.552, 8.529, -9.981], [-0.005, 2.359, -9.824], [1.498, 8.515, -9.896], [-4.603, 8.474, -9.853], [-4.551, 6.537, -9.543], [-1.567, 6.607, -9.52], [1.53, 6.61, -9.522], [0.056, 0.427, -9.471], [1.521, 4.717, -8.923], [-3.086, 10.796, -8.844], [-1.489, 4.695, -8.822], [-4.554, 4.663, -8.781], [-0.007, 6.765, -8.15], [3.032, 6.748, -8.136], [-3.034, 6.749, -8.083], [-6.087, 6.722, -8.061], [-0.008, 4.858, -7.425], [3.035, 4.842, -7.426], [-3.037, 4.862, -7.395], [-1.513, 10.978, -7.388], [0.002, 2.946, -7.111], [-1.522, 9.064, -7.134], [-3.031, 2.938, -7.119], [-4.568, 9.071, -7.111], [0.001, 8.08, -6.804], [-3.045, 8.086, -6.79], [-6.08, 8.076, -6.787], [-1.514, 1.947, -6.799], [-3.049, 11.33, -6.269], [-4.553, 5.215, -6.251], [1.514, 5.209, -6.288], [-1.513, 5.222, -6.262], [0.001, 7.61, -5.037], [-1.518, 1.475, -5.034], [-3.038, 7.615, -5.026], [-6.078, 7.607, -5.022], [-3.038, 10.878, -4.484], [-4.557, 4.751, -4.484], [1.519, 4.751, -4.484], [-1.519, 4.751, -4.484], [0.0, 3.757, -4.196], [-4.557, 9.885, -4.196], [-3.038, 3.757, -4.196], [-1.519, 9.885, -4.196], [0.0, 1.848, -3.866], [-4.557, 7.976, -3.866], [1.519, 7.976, -3.866], [-1.519, 7.976, -3.866], [-3.038, 12.213, -3.178], [-4.557, 6.085, -3.178], [1.519, 6.085, -3.178], [-1.519, 6.085, -3.178], [0.0, 8.141, -2.462], [-1.519, 2.013, -2.462], [-3.038, 8.141, -2.462], [-6.076, 8.141, -2.462], [0.0, 6.251, -1.775], [3.038, 6.251, -1.775], [-3.038, 6.251, -1.775], [-6.076, 6.251, -1.775], [0.0, 4.341, -1.445], [3.038, 4.341, -1.445], [-3.038, 4.341, -1.445], [-1.519, 10.469, -1.445], [0.0, 9.476, -1.156], [-1.519, 3.348, -1.156], [-3.038, 9.476, -1.156], [1.519, 3.348, -1.156], [0.0, 0.476, -0.616], [-4.557, 6.604, -0.616], [1.519, 6.604, -0.616], [-1.519, 6.604, -0.616], [0.0, 9.008, 0.616], [-1.519, 2.88, 0.616], [-3.038, 9.008, 0.616], [1.519, 2.88, 0.616], [0.0, 0.008, 1.156], [-4.557, 6.136, 1.156], [1.519, 6.136, 1.156], [-1.519, 6.136, 1.156], [0.0, 5.143, 1.445], [3.038, 5.143, 1.445], [-3.038, 5.143, 1.445], [-6.076, 5.143, 1.445], [0.0, 3.233, 1.775], [-4.557, 9.361, 1.775], [-3.038, 3.233, 1.775], [-1.519, 9.361, 1.775], [0.0, 1.343, 2.462], [-4.557, 7.471, 2.462], [1.519, 7.471, 2.462], [-1.519, 7.471, 2.462], [0.0, 9.527, 3.178], [-1.519, 3.399, 3.178], [-3.038, 9.527, 3.178], [1.519, 3.399, 3.178], [0.0, 7.636, 3.866], [-1.519, 1.509, 3.866], [-3.038, 7.636, 3.866], [-6.076, 7.636, 3.866], [0.0, 5.727, 4.196], [3.038, 5.727, 4.196], [-3.038, 5.727, 4.196], [-6.076, 5.727, 4.196], [-4.557, 4.734, 4.484], [-1.519, 4.734, 4.484], [-3.038, 10.861, 4.484], [1.519, 4.734, 4.484], [-0.0, 1.876, 5.037], [-4.557, 7.999, 5.026], [1.518, 8.011, 5.034], [-1.517, 8.006, 5.023], [-4.548, 4.283, 6.269], [-1.515, 4.275, 6.288], [-3.043, 10.399, 6.252], [1.511, 4.264, 6.263], [-1.515, 7.536, 6.787], [-4.55, 7.527, 6.789], [1.515, 7.538, 6.8], [-0.001, 1.405, 6.803], [-3.027, 6.541, 7.107], [-0.001, 6.539, 7.112], [3.031, 6.546, 7.118], [-6.074, 6.548, 7.132], [-1.526, 10.761, 7.388], [3.036, 4.623, 7.395], [-3.036, 4.642, 7.426], [0.006, 4.627, 7.426], [-1.508, 8.89, 8.061], [-4.563, 8.865, 8.081], [-3.033, 2.737, 8.136], [0.005, 2.72, 8.148], [-3.044, 10.95, 8.782], [1.487, 4.79, 8.822], [-4.51, 4.816, 8.845], [-1.523, 4.771, 8.923], [-0.057, 9.057, 9.474], [-1.531, 2.876, 9.522], [1.566, 2.879, 9.519], [-3.046, 9.076, 9.544], [0.005, 7.125, 9.828], [-2.992, 7.14, 9.846], [3.056, 7.098, 9.894], [-6.043, 7.086, 9.978], [1.521, 6.106, 10.12], [-3.012, 12.215, 10.129], [-4.496, 6.114, 10.178], [-1.498, 6.134, 10.203], [-1.519, 9.461, 10.612], [-4.567, 9.413, 10.627], [-0.001, 3.139, 10.714], [-3.078, 3.151, 10.755], [1.005, 8.338, 12.494], [-1.789, 8.45, 12.558], [1.705, 5.543, 12.609], [-3.112, 11.377, 12.686], [0.11, 3.218, 12.734], [-3.853, 6.086, 12.816], [-1.096, 5.738, 12.824], [-4.608, 8.869, 12.82], [3.008, 7.44, 14.289], [-0.995, 10.465, 14.386], [-6.296, 7.147, 14.407], [-2.68, 4.01, 14.559], [-2.909, 8.197, 15.058], [0.883, 5.249, 15.242], [0.026, 8.019, 15.48], [-3.766, 11.079, 15.45], [-4.401, 6.123, 16.407], [-0.615, 3.07, 16.414], [-5.388, 8.937, 16.552], [-1.585, 5.866, 16.627], [-1.581, 9.98, 17.221], [2.242, 6.949, 17.219], [-7.043, 6.679, 17.446], [-3.264, 3.623, 17.514], [-3.202, 7.837, 18.47], [0.605, 4.774, 18.512], [-4.112, 10.686, 18.712], [-0.303, 7.621, 18.739], [-4.896, 5.573, 19.265], [-1.088, 2.507, 19.288], [-5.808, 8.423, 19.485], [-1.998, 5.362, 19.534], [-1.938, 9.57, 20.493], [1.84, 6.511, 20.544], [-7.438, 6.242, 20.779], [-3.618, 3.212, 20.78], [-3.611, 7.322, 21.375], [0.19, 4.251, 21.444], [-4.587, 10.124, 21.59], [-0.795, 7.067, 21.599]]}, "structure_relaxed_in_r2scan": {"lattice_angstrom": [[4.557, 6.128, 0.0], [-7.596, 6.128, 0.0], [2.284, -2.22, 38.046]], "species": ["Ag", "Ag", "Ag", "Ag", "Ag", "Ag", "Ag", "Ag", "Ag", "Ag", "Sb", "Sb", "Sb", "Ag", "Ag", "Sb", "O", "O", "O", "O", "Ga", "Ga", "Ga", "Ga", "O", "O", "O", "O", "Ga", "Ga", "Ga", "Ga", "O", "O", "O", "O", "O", "O", "O", "O", "Ga", "Ga", "Ga", "Ga", "O", "O", "O", "O", "Ga", "Ga", "Ga", "Ga", "O", "O", "O", "O", "O", "O", "O", "O", "Ga", "Ga", "Ga", "Ga", "O", "O", "O", "O", "Ga", "Ga", "Ga", "Ga", "O", "O", "O", "O", "O", "O", "O", "O", "Ga", "Ga", "Ga", "Ga", "O", "O", "O", "O", "Ga", "Ga", "Ga", "Ga", "O", "O", "O", "O", "O", "O", "O", "O", "Ga", "Ga", "Ga", "Ga", "O", "O", "O", "O", "Ga", "Ga", "Ga", "Ga", "O", "O", "O", "O", "O", "O", "O", "O", "Ga", "Ga", "Ga", "Ga", "O", "O", "O", "O", "Ga", "Ga", "Ga", "Ga", "O", "O", "O", "O", "O", "O", "O", "O", "Ga", "Ga", "Ga", "Ga", "O", "O", "O", "O", "Ga", "Ga", "Ga", "Ga", "O", "O", "O", "O", "O", "O", "O", "O", "Ga", "Ga", "Ga", "Ga", "O", "O", "O", "O", "Ga", "Ga", "Ga", "Ga", "O", "O", "O", "O", "Sb", "Ag", "Ag", "Sb", "Sb", "Sb", "Ag", "Ag", "Ag", "Ag", "Ag", "Ag", "Ag", "Ag", "Ag", "Ag", "Ag", "Ag", "Sb", "Sb", "Sb", "Sb", "Ag", "Ag", "Ag", "Ag", "Ag", "Ag", "Ag", "Ag", "Ag", "Ag", "Ag", "Ag", "Sb", "Sb", "Sb", "Sb", "Ag", "Ag"], "cartesian_positions_angstrom": [[0.039, 1.415, -15.406], [-3.718, 4.417, -15.442], [-0.747, 4.142, -15.223], [-4.592, 7.324, -15.095], [-1.374, 8.414, -14.337], [2.642, 5.437, -14.469], [1.478, 8.059, -14.296], [-2.082, 11.196, -14.442], [0.983, 3.675, -12.766], [-3.054, 6.708, -12.772], [-0.223, 6.203, -12.738], [-4.589, 4.269, -12.71], [-3.837, 9.493, -12.791], [-1.813, 3.938, -12.659], [-5.848, 7.079, -12.62], [-1.008, 1.23, -12.515], [3.101, 6.387, -10.773], [0.002, 6.352, -10.727], [-3.028, 6.216, -10.591], [-6.062, 6.194, -10.59], [1.522, 3.362, -10.196], [-0.027, 9.548, -10.15], [-3.097, 9.501, -10.183], [-1.508, 3.407, -10.144], [-1.546, 8.539, -9.936], [0.006, 2.379, -9.803], [1.5, 8.541, -9.886], [-4.586, 8.482, -9.771], [-4.546, 6.557, -9.521], [-1.556, 6.619, -9.508], [1.538, 6.634, -9.545], [0.065, 0.453, -9.479], [1.534, 4.743, -8.9], [-3.08, 10.814, -8.839], [-1.484, 4.706, -8.805], [-4.553, 4.67, -8.769], [0.0, 6.784, -8.149], [3.034, 6.768, -8.137], [-3.027, 6.756, -8.054], [-6.087, 6.734, -8.04], [-0.0, 4.877, -7.435], [3.035, 4.864, -7.439], [-3.032, 4.876, -7.4], [-1.513, 10.992, -7.397], [0.008, 2.967, -7.082], [-1.522, 9.082, -7.102], [-3.028, 2.955, -7.094], [-4.566, 9.096, -7.067], [0.003, 8.097, -6.81], [-3.046, 8.102, -6.786], [-6.076, 8.093, -6.785], [-1.509, 1.965, -6.808], [-3.05, 11.335, -6.261], [-4.552, 5.215, -6.242], [1.516, 5.223, -6.275], [-1.506, 5.225, -6.252], [0.001, 7.629, -5.032], [-1.517, 1.495, -5.03], [-3.038, 7.63, -5.015], [-6.077, 7.622, -5.013], [-3.038, 10.878, -4.484], [-4.557, 4.751, -4.484], [1.519, 4.751, -4.484], [-1.519, 4.751, -4.484], [0.0, 3.757, -4.196], [-4.557, 9.885, -4.196], [-3.038, 3.757, -4.196], [-1.519, 9.885, -4.196], [0.0, 1.848, -3.866], [-4.557, 7.976, -3.866], [1.519, 7.976, -3.866], [-1.519, 7.976, -3.866], [-3.038, 12.213, -3.178], [-4.557, 6.085, -3.178], [1.519, 6.085, -3.178], [-1.519, 6.085, -3.178], [0.0, 8.141, -2.462], [-1.519, 2.013, -2.462], [-3.038, 8.141, -2.462], [-6.076, 8.141, -2.462], [0.0, 6.251, -1.775], [3.038, 6.251, -1.775], [-3.038, 6.251, -1.775], [-6.076, 6.251, -1.775], [0.0, 4.341, -1.445], [3.038, 4.341, -1.445], [-3.038, 4.341, -1.445], [-1.519, 10.469, -1.445], [0.0, 9.476, -1.156], [-1.519, 3.348, -1.156], [-3.038, 9.476, -1.156], [1.519, 3.348, -1.156], [0.0, 0.476, -0.616], [-4.557, 6.604, -0.616], [1.519, 6.604, -0.616], [-1.519, 6.604, -0.616], [0.0, 9.008, 0.616], [-1.519, 2.88, 0.616], [-3.038, 9.008, 0.616], [1.519, 2.88, 0.616], [0.0, 0.008, 1.156], [-4.557, 6.136, 1.156], [1.519, 6.136, 1.156], [-1.519, 6.136, 1.156], [0.0, 5.143, 1.445], [3.038, 5.143, 1.445], [-3.038, 5.143, 1.445], [-6.076, 5.143, 1.445], [0.0, 3.233, 1.775], [-4.557, 9.361, 1.775], [-3.038, 3.233, 1.775], [-1.519, 9.361, 1.775], [0.0, 1.343, 2.462], [-4.557, 7.471, 2.462], [1.519, 7.471, 2.462], [-1.519, 7.471, 2.462], [0.0, 9.527, 3.178], [-1.519, 3.399, 3.178], [-3.038, 9.527, 3.178], [1.519, 3.399, 3.178], [0.0, 7.636, 3.866], [-1.519, 1.509, 3.866], [-3.038, 7.636, 3.866], [-6.076, 7.636, 3.866], [0.0, 5.727, 4.196], [3.038, 5.727, 4.196], [-3.038, 5.727, 4.196], [-6.076, 5.727, 4.196], [-4.557, 4.734, 4.484], [-1.519, 4.734, 4.484], [-3.038, 10.861, 4.484], [1.519, 4.734, 4.484], [-0.001, 1.853, 5.032], [-4.557, 7.981, 5.015], [1.517, 7.987, 5.03], [-1.518, 7.989, 5.012], [-4.545, 4.274, 6.26], [-1.515, 4.258, 6.274], [-3.043, 10.393, 6.241], [1.507, 4.255, 6.251], [-1.518, 7.514, 6.784], [-4.548, 7.504, 6.785], [1.51, 7.514, 6.806], [-0.002, 1.382, 6.809], [-3.028, 6.512, 7.067], [-0.006, 6.512, 7.08], [3.029, 6.524, 7.092], [-6.072, 6.525, 7.102], [-1.524, 10.742, 7.396], [3.034, 4.603, 7.399], [-3.033, 4.615, 7.439], [0.001, 4.601, 7.433], [-1.507, 8.873, 8.038], [-4.567, 8.85, 8.054], [-3.032, 2.71, 8.136], [0.002, 2.695, 8.147], [-3.041, 10.935, 8.768], [1.487, 4.771, 8.802], [-4.513, 4.792, 8.838], [-1.531, 4.735, 8.899], [-0.062, 9.024, 9.477], [-1.534, 2.843, 9.544], [1.56, 2.858, 9.509], [-3.048, 9.048, 9.519], [-0.004, 7.099, 9.798], [-3.005, 7.123, 9.773], [3.062, 7.064, 9.884], [-6.045, 7.066, 9.937], [1.51, 6.071, 10.137], [-3.007, 12.185, 10.149], [-4.494, 6.104, 10.182], [-1.518, 6.113, 10.196], [-1.531, 9.412, 10.587], [-4.564, 9.387, 10.593], [0.002, 3.123, 10.726], [-3.097, 3.085, 10.772], [1.016, 8.225, 12.508], [-1.744, 8.49, 12.599], [1.82, 5.511, 12.641], [-2.994, 11.315, 12.702], [0.231, 3.242, 12.74], [-3.745, 6.082, 12.789], [-0.971, 5.774, 12.765], [-4.534, 8.871, 12.776], [3.094, 7.49, 14.283], [-0.936, 10.481, 14.424], [-6.2, 7.145, 14.347], [-2.613, 3.995, 14.468], [-2.963, 8.214, 15.08], [0.791, 5.276, 15.213], [0.006, 8.006, 15.404], [-3.834, 11.126, 15.434], [-4.46, 6.199, 16.491], [-0.675, 3.123, 16.48], [-5.478, 8.976, 16.509], [-1.659, 5.867, 16.631], [-1.613, 9.973, 17.176], [2.177, 6.958, 17.277], [-7.103, 6.718, 17.431], [-3.316, 3.632, 17.418], [-3.182, 7.88, 18.53], [0.581, 4.826, 18.6], [-4.106, 10.729, 18.715], [-0.305, 7.698, 18.776], [-4.924, 5.585, 19.258], [-1.119, 2.554, 19.321], [-5.804, 8.452, 19.438], [-2.042, 5.396, 19.509], [-1.922, 9.662, 20.629], [1.864, 6.577, 20.608], [-7.418, 6.337, 20.761], [-3.629, 3.322, 20.859], [-3.594, 7.442, 21.411], [0.228, 4.338, 21.537], [-4.573, 10.18, 21.549], [-0.789, 7.1, 21.536]]}}], "notes_on_the_results": {"notes": ["the valence edge is the highest level on the k-mesh, without spin–orbit coupling, so the gap and the hole barrier may be a little over this method's converged values"]}, "run_times": ["structure search with the learned potential PET-MAD, 3 runs (158 to 217 atoms): 810 to 1,391 s each on 16 vCPUs (AMD EPYC).", "r²SCAN relaxation, 3 runs (158 to 217 atoms): 337 to 745 s each on 16 vCPUs (Intel Xeon).", "r²SCAN single point (158 atoms): 1,214 s on 16 vCPUs (Intel Xeon).", "r²SCAN single point, 2 runs (216 to 217 atoms): 272 to 319 s each on 60 vCPUs (Intel Xeon)."]}